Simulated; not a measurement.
{"formula": "BaNpO3", "space_group": "Pm-3m", "property": "orbital make-up of the electronic states", "method": {"name": "r²SCAN+U (U = 1 eV on Np), with Löwdin's projections of the states", "program": "dft", "known_error": "We haven't tested it with a U on an f shell, and without a U another choice of orbitals often changes a share by 10 to 60% of itself, and typically moves a centre by 0.1 eV, or by 0.3 for an early metal's d and 0.7 for a metal's p."}, "notes": ["The DFT code projects the states on free atoms' orbitals, made orthogonal by Löwdin's method, and our own script averages over energy, so counts and shares are approximate.", "A shell's centre is the mean energy of the middle 80% of its filled states, over all its element's atoms, and its marks are the means around their 10% and 90% points. Its count includes its share of the bonds, so a formally empty shell has one too.", "What a shell has below the lowest energy that is counted, as in the 2s bands of N, O and F, is left out, so its count can be short.", "Energies are from the valence-band top, and states are counted down to −12 eV, or −17 for Ba 5p. A shell may have gaps between its marks, so its centre is a mean and needn't be a level. Weight in a distant band can pull a mark far out, and the centre too.", "The U lowers the filled states of the shell that it acts on and raises the empty ones, so these figures depend on its size.", "In reality the 5f states of Np are much changed by spin–orbit coupling and by correlation, which are left out, so their figures are only a rough guide.", "The shares of the highest filled and the lowest empty state are means over any states that are degenerate with them. Those within 0.3 eV can differ, since a flatter band nearby can outweigh that state.", "The rest of the states lies in shells that aren't named, such as most elements' outer s, or in no orbital, as between the atoms. Most metals' empty p shells aren't projected on, so their neighbours' counts and shares take in part of that weight.", "The empty d shell of Ba is projected on for the shares, and not for the counts.", "The d shells of Ba and Np are wide enough to take in part of the neighbours' states, so their weight in the filled states can be too high.", "These states are calculated without spin–orbit coupling, which would split Ba 5p.", "The remaining notes are on the crystal's structure and ground state.", "A real form can lie above another if it is made at high pressure or temperature. DFT can also misrank two forms, as r²SCAN puts rutile above anatase, and hcp Co above bcc.", "The ground state's moments on neptunium are the spins alone, without the orbital moments that spin–orbit coupling brings. The real moments on neptunium, and their order, may be quite different, or they may vanish.", "With spin–orbit coupling a gap in r²SCAN+U is usually too narrow, so it needn't be nearer the real one than the gap without.", "r²SCAN+U can choose the wrong magnetic order, or give one to a crystal that really has none."], "caution": "The crystal's structure or ground state is in some doubt; see the notes after the results.", "values": {"filled_shells": {"Ba 5p": {"electrons_per_atom": 5.9, "centre_eV": -13.41, "lower_mark_eV": -13.5, "upper_mark_eV": -13.3}, "Np 6d": {"electrons_per_atom": 1.5, "centre_eV": -4.24, "lower_mark_eV": -4.9, "upper_mark_eV": -3.2}, "Np 5f": {"electrons_per_atom": 3.8, "centre_eV": -0.94, "lower_mark_eV": -3.6, "upper_mark_eV": -0.1}, "O 2p": {"electrons_per_atom": 4.9, "centre_eV": -3.4, "lower_mark_eV": -4.6, "upper_mark_eV": -2.2}}, "shares_within_0.3_eV_of_the_valence_band_top_percent": {"Np 5f": 86, "O 2p": 11, "Ba 5d": 1, "Np 6d": 1, "the rest": 1}, "shares_within_0.3_eV_of_the_conduction_band_bottom_percent": {"Np 5f": 86, "Ba 5d": 10, "O 2p": 3, "the rest": 1}, "shares_of_the_highest_filled_state_percent": {"Np 5f": 79, "O 2p": 20, "the rest": 1}, "shares_of_the_lowest_empty_state_percent": {"Np 5f": 77, "Ba 5d": 20, "O 2p": 2, "the rest": 1}}, "structure": {"cell": {"a": 4.443}, "sites": [["Ba", "1a", 0, 0, 0], ["Np", "1b", 0.5, 0.5, 0.5], ["O", "3c", 0, 0.5, 0.5]], "relaxed_in": "r²SCAN+U (U = 1 eV on Np)", "starting_structure": "a calculated one from the Materials Project"}, "ground_state": {"method": "r²SCAN+U", "program": "dft", "energy_above_hull_meV_per_atom": 45, "magnetic_order": "antiferromagnetic"}, "notes_on_the_results": {"notes": ["The highest energy at which Ba 5p holds most of the states is −13.29 eV, and the next band begins 8.10 eV above that.", "The remaining notes are on the crystal's structure and ground state.", "The crystal lies 45 meV per atom above another structure of this formula, one built by analogy with a form of BaPuO₃, in space group Pnma.", "The electrons with a U may settle in several states, and this is the lowest that a search found in this cell."]}, "run_times": {"this_property": ["r²SCAN+U single point with density of states, 2 runs (10 atoms, 5×5×5 k-mesh, 11×11×11 k-mesh for the density of states, spin-polarised): 10 s each on 16 vCPUs (AMD EPYC).", "Of these, the runs added for the analysis of the shells (methods run: r²SCAN+U) used 2.7 vCPU-minutes.", "Of these, the runs added for the analysis of the band edges (methods run: r²SCAN+U) used 2.7 vCPU-minutes.", "A calculation may also rest on runs that weren't added for it."]}}